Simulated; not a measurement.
{"formula": "SrCa5S6", "space_group": "C2/m", "property": "point defect", "of": {"defect": "Ca vacancy", "site": ["Ca", "4g", 0, 0.3331, 0]}, "method": {"name": "HSE06 supercell at one k-point, with the atoms held where r²SCAN left them after a search in PBEsol, and corrected for its size", "program": "VASP 6.6.1, with our DFT code for the band gap and the permittivities, and pydefect 0.10.1 for the correction", "known_error": "This sort of defect wasn't checked systematically, but donors' levels deeper than 0.1 eV were 0.3 eV from measured ones on average, and anion vacancies' 0.5 eV; it binds localised holes less deeply than our study in r²SCAN, by up to 2 eV in the widest gaps."}, "notes": ["Charges from +4 to −2 were calculated, in a supercell of 48 atoms whose images lie 10.8 Å apart. There, at one mean-value k-point, away from Γ, VASP relaxed 45 defect structures with PBEsol, and then, with r²SCAN, the best at each charge that the defect held. A relaxation stops, often at its first step in the second functional, once it is predicted to gain under 4 meV more in the first or 8 meV in the second, and that gain is counted. One that runs out of steps may have up to 50 meV left. The size correction (after Kumagai and Oba) uses a static permittivity of 11.0. Of three sites it is on the one that is lowest at a charge of −2, by 0.13 and 0.13 eV in PBEsol. Its other charges were started only there, and on another site its levels may differ.", "VASP then ran HSE06 on six of the defect's structures and on the perfect cell, with the atoms held. Those are the states that were stable in r²SCAN or might become so, and the hybrid hasn't tested any other charge. The valence-band top is the perfect cell's highest level, moved by r²SCAN's step from its k-point to the true top, and the gap of 3.4 eV is HSE06's by our DFT code.", "At a charge of 0 or above, the vacancy's holes can bond the anions around it in many ways. So further starting structures brought those anions together, or moved one towards the empty site. The most promising new structures, if any, were also relaxed in r²SCAN, and count where it finds them clearly lower. A still lower one isn't ruled out.", "Only the nearest neighbours are listed, so longer bonds may be left out.", "The remaining notes are on the crystal's structure and ground state.", "The gap in r²SCAN is typically 20 to 30% too narrow, by our tests."], "caution": "Some of these results are doubtful; see the notes after them.", "structure": {"cell": {"a": 7.053, "b": 12.215, "c": 7.05, "beta": 109.49}, "sites": [["Sr", "2a", 0, 0, 0], ["Ca", "2d", 0, 0.5, 0.5], ["Ca", "4g", 0, 0.3331, 0], ["Ca", "4h", 0, 0.1664, 0.5], ["S", "4i", 0.2561, 0, 0.7447], ["S", "8j", 0.2446, 0.3294, 0.746]], "relaxed_in": "r²SCAN", "starting_structure": "a calculated one from the Alexandria database"}, "values": {"host_band_gap_eV": 3.42, "stable_charges": null, "transition_levels": [{"charges": "+2/-2", "above_valence_band_eV": null, "below_conduction_band_eV": null}]}, "ground_state": {"method": "r²SCAN", "program": "our DFT code", "energy_above_hull_meV_per_atom": 10, "magnetic_order": "none"}, "notes_on_the_results": {"notes": ["As the Fermi level rises through the gap, the defect's charge seems to go from +2 to −2. (+2/−2) isn't settled: at a charge of −1, the study in r²SCAN, with self-interaction taken out, traps its hole, and the hybrid binds it less than that study does, and by under 0.6 eV if at all, on a structure from that study. Whatever that state's energy, the charges 0 and −2 cross 0.73 eV above the valence-band top and 2.69 eV below the conduction-band bottom. The charge of +2 may not be stable at all, since the state at a charge of −1 may lie lower.", "Counting from the valence-band top, the study from r²SCAN's energies, in the same gap, has (+2/−1) at 0.65 eV; (−1/−2) at 0.85 eV. That study's energy at a charge of −1 isn't plain r²SCAN's, whose self-interaction tends to spread a carrier. The trapped hole's energy is taken from its orbital, as calculated in the same structure without that carrier.", "At a charge of −2, its 6 nearest S (at first 2.87 Å away) move about 0.15 Å outwards. At a charge of +2, one S atom nearby moves 2.5 Å, into the empty site, and then has 2 S at 2.11 Å.", "With self-interaction taken out, the study in r²SCAN traps a hole 0.85 eV from the valence-band top, at a charge of −1. Methods can differ by half an eV or more on such a carrier, even on one structure.", "These further numbers aren't settled. A state at a charge of −1 isn't counted, since a carrier is bound less than in r²SCAN with its self-interaction taken out. If it is counted, then by HSE06's own states, at +4, +3, +2, 0, −1 and −2, the metastable (−1/−2) lies 0.41 eV above the valence-band top, and (+2/−2) lies 0.80 eV above the valence-band top. The energy of so spread a hole depends on the cell. At its one k-point, the perfect crystal's highest filled level lies 0.20 eV below the valence-band top, and the hole gains up to 0.11 eV by exchange with itself.", "HSE06 often makes so wide a gap too narrow, by a few tenths of an eV or, in the widest, by over 2 eV, so levels may lie further from one edge or both than is given, and one just inside the true gap may be missed."]}, "run_times": {"this_property": ["Our DFT code, r²SCAN single point (12 atoms, 36 k-points): 7 s on 4 vCPUs (AMD EPYC).", "Our DFT code, HSE06 single point with band energies (12 atoms, 36 k-points, bands at 1 k-point): 30 s on 16 vCPUs (AMD EPYC).", "Our DFT code, r²SCAN single point with band energies (12 atoms, 4×4×4 k-mesh, bands at 4 k-points): 8 s on 4 vCPUs (AMD EPYC).", "Our DFT code, r²SCAN DFPT Γ-point phonons, permittivity and Born charges with their ground state (12 atoms, 36 k-points, further k-points of its own for the field's response): 26 s on 16 vCPUs (AMD EPYC).", "pydefect, finite-size charge corrections, 47 runs: 1 to 4 s each on 4 vCPUs (AMD EPYC), summing to 1.9 min.", "Its runs, timed or not, include those on the perfect crystal, and the semilocal search for the defect's structures."]}}